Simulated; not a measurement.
{"formula": "CaO2", "space_group": "C2/c", "property": "doping limits", "method": {"name": "r²SCAN supercells of the charged native defects, at one k-point, corrected for their size, and set against HSE06's band edges", "program": "VASP 6.6.1, with our DFT code for the band edges and the permittivity, and pydefect 0.10.1 for the correction", "known_error": "Where two crystals' limits differed by 0.75 eV or more, the one with the lower value had reached the higher measured carrier density in 26 of 26 p-type pairs, mostly against three oxides, and 36 of 47 n-type ones, and in wide gaps the limits can be too hopeful by 0.7 eV or more."}, "notes": ["The limits are from vacancies of Ca and O; the vacancy of a whole O₂ group; interstitial Ca and O; the antisites Ca on O and O on Ca. Net charges are in brackets, with any spin. The elements' usual charges are no guide here, so each is taken with its electrons paired at growing charges of both signs, up to one that is too great for it, and beyond 4 only as far as its ions' full charges lead. One that involves only Ca keeps its usual charge, though. Unpaired electrons are tried where one of those states has a level for them. A listed state needn't be the defect's stable one anywhere in the gap, and at a high charge may include carriers that the host traps beside it. A defect that rebuilds its bonds in a way that wasn't calculated may cost less, which would make a limit too hopeful. No group was calculated as an interstitial. The supercell has 72 atoms, and its images lie 10.6 Å apart. There, at one mean-value k-point, away from Γ, VASP relaxed 54 defect structures with PBEsol, and then, with r²SCAN, each defect's best at each charge that it held. A relaxation stops, often at its first step in the second functional, once it is predicted to gain under 4 meV more in the first or 8 meV in the second, and that gain is counted. One that runs out of steps may have up to 50 meV left. The size correction (after Kumagai and Oba) uses a static permittivity of 7.7 to 9.2 by axis.", "A limit is the Fermi level at which the first of these native defects costs nothing, and says nothing of whether a dopant dissolves or is shallow.", "The remaining notes are on the crystal's structure and ground state.", "The gap in r²SCAN is typically 20 to 30% too narrow, by our tests."], "caution": "Some of these results are doubtful; see the notes after them.", "structure": {"cell": {"a": 6.768, "b": 3.636, "c": 6.995, "beta": 118.15}, "sites": [["Ca", "4e", 0, 0.1422, 0.25], ["O", "8f", 0.2434, 0.1434, 0.0879]], "relaxed_in": "r²SCAN", "starting_structure": "a calculated one from the Open Quantum Materials Database"}, "values": {"host_band_gap_eV": 5.17, "p_type_limit_above_valence_band_eV": -0.6, "n_type_limit_below_conduction_band_eV": 2.66, "growth_for_these_limits": "the one that needs the least gas", "are_only_lower_bounds": true}, "ground_state": {"method": "r²SCAN", "program": "our DFT code", "energy_above_hull_meV_per_atom": 0, "magnetic_order": "none"}, "notes_on_the_results": {"notes": ["Aligned by the mean electrostatic potential, HSE06's valence-band top lies 0.82 eV below r²SCAN's, and its conduction-band bottom 0.77 eV above r²SCAN's, whose gap is 3.57 eV with the supercell's settings. The chemical potentials are bounded by the crystal's competing phases, calculated in our DFT code with r²SCAN at 0 K, and by O₂ at 1000 K and 1 bar, with free energies from CODATA and the NIST-JANAF tables. Any lower form of its own formula is ignored.", "p-type limit: −0.60 eV, counted from the valence-band top into the gap, and so inside the band. Only with the Fermi level there would the O₂ vacancy (2+) cost nothing. In a gap this wide, the error in that edge leaves it open whether p-type doping is hindered. This is with chemical potentials, counted from the elements at 0 K, of −6.40 eV for Ca and −0.03 eV for O, in equilibrium with solid CaO from the Materials Project. By these energies the crystal can't form from O₂ at 1000 K and 1 bar (−1.10 eV for O), so the growth that needs the least of that gas is taken, whether or not it is the best. For p-type doping it is usually the worst.", "In that growth, with the Fermi level at the valence-band top, the formation energies, in the order in which the donors would pin it, are 1.21 eV for the O₂ vacancy (2+), 3.10 eV for interstitial Ca (2+), 3.31 eV for Ca on O (2+), 2.55 eV for O on Ca (+, spin 1/2), 3.36 eV for the O₂ vacancy (+, spin 1/2) and 4.24 eV for interstitial Ca (+, spin 1/2). Around the O₂ vacancy (2+), its 2 nearest Ca (at first 2.27 Å away) move about 0.3 Å outwards, counted from where the group's middle was.", "n-type limit: 2.66 eV, counted from the conduction-band bottom into the gap. With the Fermi level there, the Ca vacancy (2−) costs nothing. This is in the same growth.", "In that growth, with the Fermi level at the conduction-band bottom, the formation energies, in the order in which the acceptors would pin it, are −5.32 eV for the Ca vacancy (2−), −4.82 eV for the O vacancy (2−), −7.10 eV for the O vacancy (3−, spin 1/2), −9.30 eV for the O vacancy (4−, spin 1), −6.95 eV for O on Ca (3−, spin 1/2), −11.33 eV for the O vacancy (5−, spin 1/2), −8.68 eV for interstitial O (4−), −4.34 eV for O on Ca (2−), −2.16 eV for the O vacancy (−, spin 1/2), −8.30 eV for O on Ca (4−), −6.16 eV for interstitial O (3−, spin 1/2), −3.58 eV for interstitial O (2−), −3.52 eV for the O₂ vacancy (2−), −1.74 eV for the Ca vacancy (−, spin 1/2), −6.03 eV for Ca on O (4−, spin 1), −3.52 eV for Ca on O (3−, spin 1/2), −1.17 eV for interstitial O (−, spin 1/2), −1.17 eV for the O₂ vacancy (−, spin 1/2), −0.69 eV for O on Ca (−, spin 1/2), −0.87 eV for Ca on O (2−) and 2.79 eV for Ca on O (−, spin 1/2). For the O₂ vacancy (4−) and Ca on O (5−) there is only a rough estimate from PBEsol, by which each would pin the Fermi level later. Around the Ca vacancy (2−), its 8 nearest O (at first 2.40 Å away) move by 0.1 to 0.4 Å outwards.", "HSE06 often falls short in a gap this wide. DD-RSH-CAM, a hybrid whose exact exchange follows the crystal's screening in r²SCAN, puts the band edges 7.6 eV apart, by our DFT code and without spin–orbit coupling. In oxides that is often 0.5 eV or more too wide. With its edges in place of HSE06's, the same defects would give a p-type limit of 0.83 eV and an n-type limit of 3.63 eV. That can't be trusted across so large a difference, but the limits from HSE06 are probably too hopeful.", "The O vacancy (2+), the O vacancy (+), the O₂ vacancy (4+), the O₂ vacancy (3+), interstitial O (2+), interstitial O (+), Ca on O (4+), Ca on O (+), Ca on O (3+) and O on Ca (2+) are left out, since each doesn't hold that charge here, and takes electrons from the valence band or from distant atoms. Whether a defect holds a charge was tested only in PBEsol or r²SCAN, so a state that is left out might be held with the Fermi level between r²SCAN's band edge and HSE06's. The p-type limit lies beyond r²SCAN's own band edge, so such a state could pin the Fermi level sooner. One of the runs for Ca on O (4−, spin 1) gave no usable energy, so a cheaper form may have been missed.", "A self-trapped hole in the perfect crystal, which isn't counted here, costs nothing with the Fermi level 0.79 eV above the valence-band top, so by this method it pins the Fermi level there first.", "Another form of this crystal is 4 meV per atom lower, so this one may be unstable to a distortion that this supercell can't hold."]}, "run_times": {"this_property": ["Our DFT code, r²SCAN single point (6 atoms, 128 k-points): 6 s on 4 vCPUs (AMD EPYC).", "Our DFT code, HSE06 single point with band energies (6 atoms, 64 k-points, bands at 2 k-points): 16 s on 16 vCPUs (AMD EPYC).", "Our DFT code, r²SCAN single point with band energies (6 atoms, 256 k-points, bands at 4 k-points): 6 s on 4 vCPUs (AMD EPYC).", "Our DFT code, r²SCAN DFPT Γ-point phonons, permittivity and Born charges with their ground state (6 atoms, 128 k-points, further k-points of its own for the field's response): 12 s on 16 vCPUs (AMD EPYC).", "pydefect, finite-size charge corrections, 85 runs: 2 to 3 s each on 4 vCPUs, summing to 3.5 min.", "Our DFT code, r²SCAN DFPT permittivity and Born charges with their ground state (6 atoms, 128 k-points, further k-points of its own for the field's response): 8 s on 16 vCPUs (AMD EPYC).", "Our DFT code, RPA@r²SCAN dielectric matrix at one q-point with its ground state (6 atoms, 9 k-points, 681 empty bands, 150 eV screening cutoff): 7 s on 4 vCPUs (AMD EPYC).", "Our DFT code, DD-RSH-CAM single point (6 atoms, 64 k-points): 13 s on 16 vCPUs (AMD EPYC).", "Our DFT code, DD-RSH-CAM's screened stand-in single point with band energies (6 atoms, 64 k-points, bands at 2 k-points): 11 s on 16 vCPUs (Intel Xeon).", "Its runs, timed or not, include those on the perfect crystal, and any on an element, but not those behind its hull of competing phases."]}}